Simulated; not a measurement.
{"formula": "NaVP2S6", "space_group": "Fdd2", "property": "electric field gradients and quadrupole couplings", "method": {"name": "r²SCAN", "program": "dft", "known_error": "In our tests on 74 crystals, none a known magnet or with a U, 83 quadrupole couplings lay typically 10% from the measured ones, but small ones can be far off, and in four salts with nearly degenerate d orbitals Fe's Mössbauer splittings were mostly 1.6 to 3 times too large."}, "notes": ["The gradients are for atoms at rest. Vzz is the tensor's principal value of largest size. A coupling is the size of eQVzz/h, for the isotope's tabulated quadrupole moment Q (Stone, IAEA, INDC(NDS)-0833, 2021). A site's number counts its element's sites in the structure's order.", "The gradients are those of the magnetic state, whose order, uneven filling of the orbitals or slight distortion can give a site a gradient or an asymmetry that the structure's symmetry forbids. Where it makes a site's atoms differ, the largest is given. An NQR line leaves out the hyperfine field of that order, which would split it.", "The remaining notes are on the crystal's structure and ground state.", "r²SCAN can choose the wrong magnetic order, or give one to a crystal that really has none."], "caution": "The crystal's structure or ground state is in some doubt; see the notes after the results.", "values": {"sites": {"Na": {"Vzz_1e21_V_per_m2": -0.3, "asymmetry": 0.24, "Vzz_axis": "at 54° to its shortest bond (to S)", "isotope": "23Na", "quadrupole_coupling_size_MHz": 0.762, "highest_NQR_line_MHz": 0.385}, "V": {"Vzz_1e21_V_per_m2": 6.39, "asymmetry": 0.5, "isotope": "51V", "quadrupole_coupling_size_MHz": 8.03, "highest_NQR_line_MHz": 1.68}, "P": {"Vzz_1e21_V_per_m2": 0.67, "asymmetry": 0.42}, "S1": {"Vzz_1e21_V_per_m2": 17.5, "asymmetry": 0.34, "isotope": "33S", "quadrupole_coupling_size_MHz": 29.4, "highest_NQR_line_MHz": 15.0}, "S2": {"Vzz_1e21_V_per_m2": 17.7, "asymmetry": 0.31, "isotope": "33S", "quadrupole_coupling_size_MHz": 29.6, "highest_NQR_line_MHz": 15.0}, "S3": {"Vzz_1e21_V_per_m2": 16.8, "asymmetry": 0.37, "isotope": "33S", "quadrupole_coupling_size_MHz": 28.3, "highest_NQR_line_MHz": 14.4}}}, "structure": {"cell": {"a": 8.082, "b": 11.127, "c": 21.215}, "sites": [["Na", "8a", 0, 0, 0], ["V", "8a", 0, 0, 0.3362], ["P", "16b", 0.112, 0.4419, 0.6726], ["S", "16b", 0.0073, 0.2776, 0.8468], ["S", "16b", 0.0279, 0.2345, 0.5055], ["S", "16b", 0.0275, 0.2705, 0.6628]], "relaxed_in": "r²SCAN", "starting_structure": "a guess, made by putting other elements into another crystal's structure, and relaxing or resizing it with learned potentials"}, "ground_state": {"method": "r²SCAN", "program": "dft", "energy_above_hull_meV_per_atom": 0, "magnetic_order": "ferromagnetic"}, "notes_on_the_results": {"notes": ["The remaining notes are on the crystal's structure and ground state.", "Without a U, the gap in r²SCAN of a compound with moments on an open d shell can be several times too narrow."]}, "run_times": {"this_property": ["r²SCAN single point with electric field gradients (20 atoms, 96 k-points, spin-polarised): 41 s on 16 vCPUs (AMD EPYC)."]}}